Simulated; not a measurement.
{"subject": "cubic ZnS with I on 6.25% of the S sites (1.6×10²¹ cm⁻³)", "series": ["Dopants on 6.25% of the S sites of cubic ZnS (1.6×10²¹ cm⁻³)", "I on S in cubic ZnS"], "host": {"name": "cubic ZnS", "space_group": "F-43m", "conventional_vectors_ang": {"a": [5.39, 0.0, 0.0], "b": [0.0, 5.39, 0.0], "c": [0.0, 0.0, 5.39]}, "about": "Its lattice was relaxed beforehand in our DFT code, with r²SCAN.", "conduction_edge_at": "Γ", "valence_edge_at": "Γ"}, "cell": {"about": "One neutral dopant in a periodic cell with the undoped lattice, so the dopants form an ordered array, all of them substitutional, with no pairs, clusters or compensating defects. It doesn't show whether so much can be dissolved, or how much of it would be active in a real sample. In particular, one neutral dopant can't form a negative DX centre by taking another's electron.", "formula": "Zn16S15I", "nearest_dopants_apart_ang": 9.3, "vectors_ang": [[-5.39, 5.39, 5.39], [5.39, -5.39, 5.39], [5.39, 5.39, -5.39]]}, "structure": {"method": "r²SCAN in VASP 6.6.1 (our patched build), on a k-mesh of 3×3×3, through Γ, with our own optimiser. PBEsol first relaxed 6 starts with no symmetry in a cell of 64 atoms: the dopant on its site, with its neighbours moved out or in, with a bond broken in either of two ways, and shaken. r²SCAN then relaxed the lowest few there, each with the symmetry that it nearly had, and the best once more with no symmetry and a bond stretched. The lowest, and up to three others that might be lower at this concentration, were then relaxed in this cell. A form with less symmetry is taken only if it's lower by about 0.03 eV. In r²SCAN, a dopant whose valence differs from the replaced atom's began with a moment, and unless one is given lost it, or was lower without it. A hybrid's own relaxation, which wasn't run, might trap a carrier that this leaves free.", "site": "S site, beside 4 Zn", "point_group": "-43m", "keeps_the_site's_symmetry": true, "dopant's_move_ang": 0.0, "bonds_ang": ["Zn 2.786", "Zn 2.786", "Zn 2.786", "Zn 2.786"], "the_replaced_atom's_bonds_ang": ["Zn 2.334", "Zn 2.334", "Zn 2.334", "Zn 2.334"], "atoms_near_the_dopant_ang": ["I 0.000 0.000 0.000", "Zn -1.608 1.608 1.608", "Zn -1.608 -1.608 -1.608", "Zn 1.608 1.608 -1.608", "Zn 1.608 -1.608 1.608", "S -0.030 -2.730 2.729", "S -0.030 2.730 -2.730", "S -2.730 -0.030 2.730", "S 2.730 2.730 0.030", "S 2.730 0.030 2.730", "S -2.730 2.730 -0.030", "S 0.030 2.730 2.730", "S 0.030 -2.730 -2.730", "S 2.730 -0.030 -2.730", "S 2.730 -2.730 -0.030", "S -2.730 0.030 -2.730", "S -2.730 -2.730 0.030"]}, "lattice_strain": {"method": "r²SCAN in VASP 6.6.1 (our patched build): the doped cell's stress, less the undoped cell's and corrected for the plane waves' cutoff and the forces left on its atoms, over the host's stiffness. This is the strain that would free the cell, to first order, averaged over the dopant's orientations. It includes the free carriers' own effect. The bands below are at the undoped lattice, and the gap's further change is the undoped host's under this strain, in r²SCAN.", "known_error": "Against measured lattices, for 17 dopants in Si, Ge, diamond, GaAs, GaSb and two oxides, the median error in the strain over the dopants' density was 0.25 Å³, or 9%, with every sign right, which passed our check. In those oxides, Nb's in SrTiO₃ was 1% too large, and Sn's in In₂O₃ 37% too small. It has no layered host. ", "mean_linear_strain_percent": 1.206, "linear_strain_over_the_dopants'_density_ang3": 7.56, "gap's_further_change_eV": -0.168}, "bands": {"method": "Each method is a self-consistent run in VASP 6.6.1 (our patched build) on the structure above, with a Gaussian smearing of 0.08 eV and no spin–orbit coupling. Our own script unfolds its orbitals by projecting them on the host's Bloch states. A doped cell's band edge is where most of the weight of the host's edge state has gone, so the dopant's own states may lie in the gap beyond it. Where the dopant splits degenerate states, an edge or valley is the mean of those that fold onto one k-point of the cell. Changes are from the same cell with no dopant, and an edge's own shift is against the mean potential at the cores of the host's atoms beyond the dopant's neighbours. A share on an atom is that of the weight within all the atoms' spheres. Carriers count as free where over half of their orbital (or 35%, if that gives a whole number of them) lies on the host's few states nearest the edge, or nearly all on its nearest dozen, and the edge itself holds some. Two filled orbitals that share one such state evenly count as one. The plane waves reach 430 eV, with the PAW files I_GW, S_GW and Zn_GW. The undoped host's Fermi surface for that many carriers comes from fine k-meshes of its primitive cell, in the same method, at 0 K, and gives the rigid bands' values. The unfolded band's shift and slope at 4 pairs of k-points then give the values with the dopant, and those with the same carriers in a uniform background in its place. Those points lie away from the array's Bragg planes, on HSE06's surface for the nearest of 0.5, 1, 2 or 3 carriers in the cell. An ordered array also slows an orbital just by mixing in the host's states that it folds nearby, as a random alloy wouldn't. So the slope is divided by that which the same mixture of up to 14 of the nearest would have in the rigid bands. The Fermi level and the edges keep the array's repulsion between those states, except among nearly level ones, whose mean is taken. The optical mass is ne²/ε₀ωp², with ωp unscreened, so a measured plasma edge lies lower by about √ε∞. It has no enhancement by phonons. None of these functionals has the carriers' dynamical screening, which narrows a real doped crystal's gap, and only the hybrid has part of their exchange. The absorption edge is the lowest vertical transition that the carriers don't block, whether or not it's allowed, with no excitons or band tails. The band that holds no carriers is taken to shift as its edge does. The array folds host states near the conduction edge onto each other, and the dopant's self-consistent potential mixes them. The scattering potential is the root-mean-square matrix element between those that first become nearly level, about 1.21 eV from the edge and 1.17 Å⁻¹ apart, times the cell's volume. Where a second band is nearly level at the same wavevector, the mean includes the element with it too, which may be zero by symmetry. In the Born approximation the rate of scattering between them goes as its square. It isn't a mobility, and says nothing of scattering between other states. It's left out where the dopant mixes them strongly with further levels.", "known_error": "The masses missed our check against measured plasma energies: for 10 pairs of host and dopant, HSE06's median error was 32%, and the meta-GGAs' 19 to 34%. In HSE06, Mo in In₂O₃ got no mass, and counts as a miss. P in Ge was within 1%, Sn in In₂O₃ about 10% too light, C in GaAs 45% too heavy, and Nb in SrTiO₃ 65% too light. Two labs' masses for Al in ZnO themselves differ by a factor of 1.8. The rise of the absorption edge, or of the Fermi level over the valence edge, missed our check: for 10 donors in oxides and GaN, HSE06's was always above the measured one, by a median of 0.24 eV, or 82%, and the meta-GGAs' by 0.23 to 0.29 eV. It had the right order in 39 of the 41 pairs of one lab's samples that differ by over 0.05 eV. The gap's narrowing by carriers missed our check: for Si in β-Ga₂O₃ and Zn in GaAs, HSE06 gave only about 12% of that inferred from measurements, and the meta-GGAs about 5%. In our tests on F in ZnO and Al in Si, a cutoff of 620 eV with finer grids moved the meta-GGAs' change of gap, Fermi level and mass by at most 1%. For Al in 54 atoms of Si, a finer k-mesh moved HSE06's by 3%, 1% and under 1%. The array's shape matters. For 147 dopants in two shapes of cell, scaled to one concentration, r²SCAN's change of gap differed by a median of 0.012 eV (28% of it), and for one in ten by over 0.04 eV, or more than its own size. Between two shapes of cell, for 120 donors and acceptors in r²SCAN, the dopant's effect on the Fermi level differed by a median of 0.006 eV (2% of its depth), and for one in ten by over 0.04 eV (9%). Its effect on the mass differed by under 4% of the mass for nine in ten.", "HSE06, a screened hybrid": {"k_mesh": "2×2×2, shifted off Γ", "spin": "It was run without spin.", "outcome": "Each dopant gives 1 free electron to the host's conduction band, or 1.6×10²¹ cm⁻³.", "undoped_gap_eV": 3.355, "gap_change_eV": -0.257, "conduction_edge": {"shift_eV": -0.288, "weight_kept_percent": 67, "on_the_dopant_percent": 0.4, "split_between": [{"shift_eV": -0.288, "weight_percent": 67}, {"shift_eV": 0.54, "weight_percent": 32}]}, "valence_edge": {"shift_eV": -0.03, "weight_kept_percent": 95, "on_the_dopant_percent": 6.4}, "free_electrons": {"undoped_in_a_uniform_background": {"gap_change_eV": -0.174, "fermi_level_above_the_conduction_edge_eV": 1.279, "absorption_edge's_rise_eV": 1.231, "optical_mass_in_electron_masses": 0.461, "unscreened_plasma_energy_eV": 2.18}, "undoped_with_rigid_bands": {"fermi_level_above_the_conduction_edge_eV": 1.219, "absorption_edge's_rise_eV": 1.345, "optical_mass_in_electron_masses": 0.488, "unscreened_plasma_energy_eV": 2.12, "states_at_the_fermi_level_per_eV_cm3": 6.5e+21}}, "scattering_potential_for_electrons_eV_ang3": 38.0, "notes": ["We couldn't follow the unfolded band at the sampled k-points, where the dopant mixes strongly with it or another band crosses it, so it's given no Fermi level or mass."]}, "r²SCAN, a meta-GGA": {"k_mesh": "6×6×6, shifted off Γ", "spin": "It was run without spin.", "outcome": "Each dopant gives 1 free electron to the host's conduction band, or 1.6×10²¹ cm⁻³.", "undoped_gap_eV": 2.704, "gap_change_eV": -0.117, "conduction_edge": {"shift_eV": -0.147, "weight_kept_percent": 73, "on_the_dopant_percent": 0.5, "split_between": [{"shift_eV": -0.147, "weight_percent": 72}, {"shift_eV": 0.583, "weight_percent": 26}]}, "valence_edge": {"shift_eV": -0.03, "weight_kept_percent": 95, "on_the_dopant_percent": 5.5}, "free_electrons": {"undoped_in_a_uniform_background": {"gap_change_eV": -0.031, "fermi_level_above_the_conduction_edge_eV": 1.183, "absorption_edge's_rise_eV": 1.276, "optical_mass_in_electron_masses": 0.502, "unscreened_plasma_energy_eV": 2.09}, "undoped_with_rigid_bands": {"fermi_level_above_the_conduction_edge_eV": 1.178, "absorption_edge's_rise_eV": 1.302, "optical_mass_in_electron_masses": 0.503, "unscreened_plasma_energy_eV": 2.09, "states_at_the_fermi_level_per_eV_cm3": 8.2e+21}, "rigid_bands'_change_with_spin_orbit_coupling": {"fermi_level's_depth_eV": 0.0, "optical_mass_percent": 0}}, "scattering_potential_for_electrons_eV_ang3": 41.0, "notes": ["We couldn't follow the unfolded band at the sampled k-points, where the dopant mixes strongly with it or another band crosses it, so it's given no Fermi level or mass."]}, "TASK, a meta-GGA made for band gaps": {"k_mesh": "6×6×6, shifted off Γ", "spin": "It was run without spin.", "outcome": "Each dopant gives 1 free electron to the host's conduction band, or 1.6×10²¹ cm⁻³.", "undoped_gap_eV": 3.814, "conduction_edge": {"note": "It isn't well defined, since the dopant spreads its weight over levels that lie well apart.", "split_between": [{"shift_eV": -0.452, "weight_percent": 46}, {"shift_eV": 0.414, "weight_percent": 52}]}, "valence_edge": {"shift_eV": -0.014, "weight_kept_percent": 95, "on_the_dopant_percent": 4.9}, "free_electrons": {"undoped_in_a_uniform_background": {"gap_change_eV": -0.097, "fermi_level_above_the_conduction_edge_eV": 0.99, "absorption_edge's_rise_eV": 1.009, "optical_mass_in_electron_masses": 0.483, "unscreened_plasma_energy_eV": 2.13}, "undoped_with_rigid_bands": {"fermi_level_above_the_conduction_edge_eV": 0.969, "absorption_edge's_rise_eV": 1.084, "optical_mass_in_electron_masses": 0.497, "unscreened_plasma_energy_eV": 2.11, "states_at_the_fermi_level_per_eV_cm3": 9.6e+21}}, "notes": ["We couldn't follow the unfolded band at the sampled k-points, where the dopant mixes strongly with it or another band crosses it, so it's given no Fermi level or mass."]}, "LAK, a meta-GGA made for gaps and bonding": {"k_mesh": "6×6×6, shifted off Γ", "spin": "It was run without spin.", "outcome": "Each dopant gives 1 free electron to the host's conduction band, or 1.6×10²¹ cm⁻³.", "undoped_gap_eV": 3.19, "gap_change_eV": -0.107, "conduction_edge": {"shift_eV": -0.136, "weight_kept_percent": 69, "on_the_dopant_percent": 0.4, "split_between": [{"shift_eV": -0.136, "weight_percent": 69}, {"shift_eV": 0.506, "weight_percent": 30}]}, "valence_edge": {"shift_eV": -0.029, "weight_kept_percent": 95, "on_the_dopant_percent": 5.5}, "free_electrons": {"undoped_in_a_uniform_background": {"gap_change_eV": 0.001, "fermi_level_above_the_conduction_edge_eV": 1.075, "absorption_edge's_rise_eV": 1.195, "optical_mass_in_electron_masses": 0.518, "unscreened_plasma_energy_eV": 2.06}, "undoped_with_rigid_bands": {"fermi_level_above_the_conduction_edge_eV": 1.079, "absorption_edge's_rise_eV": 1.197, "optical_mass_in_electron_masses": 0.515, "unscreened_plasma_energy_eV": 2.07, "states_at_the_fermi_level_per_eV_cm3": 8.2e+21}}, "scattering_potential_for_electrons_eV_ang3": 41.0, "notes": ["We couldn't follow the unfolded band at the sampled k-points, where the dopant mixes strongly with it or another band crosses it, so it's given no Fermi level or mass."]}, "agreement": "The methods agree on the number of free carriers. At the undoped lattice the gap narrows in HSE06, r²SCAN and LAK."}, "repeat_in_a_second_code": {"method": "This case was drawn to be run in PBEsol in both VASP and Quantum ESPRESSO 7.5 (PseudoDojo's norm-conserving potentials, at 90 Ry), on the same structure and k-points. That tests the programs and potentials, and not the functional or our unfolding, since both take VASP's weights. Nor are these strains predictions, as the atoms aren't at rest in PBEsol.", "gap_change_eV": {"VASP": -0.07, "Quantum ESPRESSO": -0.069, "difference_percent": 1}, "conduction_band's_slope_over_the_undoped_one's": {"VASP": 1.087, "Quantum ESPRESSO": 1.086, "difference_percent": 0}, "scattering_potential_for_electrons_eV_ang3": {"VASP": 35, "Quantum ESPRESSO": 36, "difference_percent": 3}, "linear_strain_over_the_dopants'_density_ang3": {"VASP": 7.42, "Quantum ESPRESSO": 7.3, "difference_percent": -2}}, "run_times": ["PBEsol bands of the doped cell in Quantum ESPRESSO (32 atoms): 370 s on 32 vCPUs (AMD EPYC).", "PBEsol bands of the undoped cell in Quantum ESPRESSO (32 atoms): 300 s on 32 vCPUs (AMD EPYC)."]}